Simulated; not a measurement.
{"formula": "Bi7Cu4S12", "space_group": "C2/m", "property": "Bader charges", "method": {"name": "r²SCAN, with Bader's analysis of the density", "program": "our DFT code", "known_error": "In our tests on over 100 crystals, our DFT code's and VASP's mean charges of an element differed by 0.01 e in the median, and by about 0.3 e at most, in perchlorates, where our DFT code's match a calculation with all the electrons."}, "notes": ["Sites are numbered by element in the order of the structure's list, and are given only where an element's atoms differ by 0.05 e or more.", "A Bader charge is not an oxidation state: in a salt it's usually smaller, and in an alloy it also counts how the atoms share the space.", "Our own script averages the atoms' charges, and gives any maximum of the density on a bond between two like atoms of a non-metal or metalloid to those atoms.", "Electrons between the atoms, as in an electride, count as an atom's unless the density has a maximum there.", "The values leave out spin–orbit coupling."], "values": {"mean_charges_e": {"Bi": 1.25, "Cu": 0.52, "S": -0.9}, "charges_of_unlike_sites_e": {"Bi1": 1.23, "Bi2": 1.29, "Bi3": 1.26, "Bi4": 1.21, "Cu1": 0.49, "Cu2": 0.55, "S1": -0.86, "S2": -0.97, "S3": -0.91, "S4": -0.88, "S5": -0.84, "S6": -0.96}, "mean_basin_volumes_Å3": {"Bi": 23.7, "Cu": 14.5, "S": 26.0}}, "structure": {"cell": {"a": 18.515, "b": 3.923, "c": 15.116, "beta": 102.56}, "sites": [["Bi", "2a", 0, 0, 0], ["Bi", "4i", 0.0096, 0, 0.7202], ["Bi", "4i", 0.2358, 0, 0.3706], ["Bi", "4i", 0.3281, 0, 0.0886], ["Cu", "4i", 0.3343, 0, 0.8587], ["Cu", "4i", 0.4087, 0, 0.5082], ["S", "4i", 0.1577, 0, 0.7828], ["S", "4i", 0.1609, 0, 0.0618], ["S", "4i", 0.1603, 0, 0.4972], ["S", "4i", 0.3501, 0, 0.7171], ["S", "4i", 0.4749, 0, 0.3921], ["S", "4i", 0.4794, 0, 0.1228]], "relaxed_in": "r²SCAN", "starting_structure": "a calculated one from the Materials Project"}, "ground_state": {"method": "r²SCAN", "program": "our DFT code", "energy_above_hull_meV_per_atom": 40, "magnetic_order": "none"}, "notes_on_the_results": {"notes": ["The remaining notes are on the crystal's structure and ground state.", "Spin–orbit coupling takes the ground state's density of states at the Fermi level from 0.13 to 0.16 per eV per atom."]}, "run_times": {"this_property": ["Our DFT code, r²SCAN single point with Bader charges (23 atoms, 225 k-points): 42 s on 16 vCPUs (Intel Xeon)."]}}